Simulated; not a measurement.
{"formula": "CsPbCl3", "space_group": "Pm-3m", "property": "relaxed structure and ground state", "method": {"name": "AM05", "program": "VASP 6.6.1", "in_general": "The crystal is relaxed with density functional theory in VASP, a plane-wave PAW code, using AM05, a GGA functional, with spin. DFT starts from a learned potential's guess (PET-MAD or PET-OMat) where that lies near the starting structure, and from the starting structure too where the guess goes far. A few collinear magnetic orders are tried wherever a moment survives, and the relaxation keeps the starting symmetry unless such an order lowers it. All this is at 0 K, for perfectly ordered crystals, without zero-point energy, spin–orbit coupling, a Hubbard U or long-range dispersion forces. VASP gives the energies, forces and stresses, and our own optimiser moves the atoms and the cell, with the stress corrected for the finite cutoff.", "caveats": ["Spin–orbit coupling, which is left out, may narrow this gap. In our tests on 186 insulators with lead, pooled over methods from PBE and r²SCAN to hybrids and G₀W₀, it took 0.3 eV off the gap in the median, and up to 1.4."]}, "structure": {"cell": {"a": 5.679}, "sites": [["Cs", "1a", 0, 0, 0], ["Pb", "1b", 0.5, 0.5, 0.5], ["Cl", "3c", 0, 0.5, 0.5]], "relaxed_in": "AM05", "starting_structure": "a calculated one from the Materials Project", "before_relaxation": {"space_group": "Pm-3m", "cell": {"a": 5.68}, "sites": [["Cs", "1a", 0, 0, 0], ["Pb", "1b", 0.5, 0.5, 0.5], ["Cl", "3c", 0, 0.5, 0.5]]}}, "values": {"volume_Å3_per_atom": 36.64, "density_g_per_cm3": 4.05, "band_gap_eV": 2.06, "least_direct_gap_eV": 2.06, "magnetic_order": "none"}, "notes_on_the_results": {"notes": ["Relaxed CsPbCl₃: space group Pm-3m, 5 atoms in the primitive cell, 36.64 Å³ per atom, 4.05 g/cm³", "Neighbours: Cs has 12 Cl at 4.02 Å [CsCl₁₂ cuboctahedron]. Pb has 6 Cl at 2.84 Å [PbCl₆ octahedron]. Cl has 2 Pb at 2.84 Å (180° apart) and 4 Cs at 4.02 Å.", "Elemental Cl couldn't be calculated in AM05, so there is no formation energy.", "Magnetism: no moments survive from a start with parallel spins.", "Band gap (AM05): 2.06 eV, direct, at R. Spin–orbit coupling, which is left out, may narrow this gap. In our tests on 186 insulators with lead, pooled over methods from PBE and r²SCAN to hybrids and G₀W₀, it took 0.3 eV off the gap in the median, and up to 1.4."]}, "run_times": {"this_calculation": ["VASP, AM05 single point (5 atoms, 32 k-points, spin-polarised, light settings): 22 s on 16 vCPUs (AMD EPYC).", "The learned potential PET-OMat, finite-difference Hessian to precondition DFT's relaxation, 2 runs (5 atoms): 8 to 10 s each on 4 vCPUs (AMD EPYC).", "VASP, AM05 relaxation, 2 runs (5 atoms, 3 steps): 32 s (32 k-points) and 49 s (108 k-points) on 16 vCPUs (AMD EPYC).", "VASP, AM05 single point with band energies (5 atoms, 54 k-points, bands at 31 k-points): 29 s on 16 vCPUs (AMD EPYC).", "Together these used 36 vCPU-minutes."]}}